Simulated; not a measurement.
{"formula": "Li3CuNi2O6", "space_group": "C2/m", "property": "band gap", "method": {"name": "HSE06, without phonons or spin–orbit coupling", "program": "dft", "known_error": "In our tests on 44 magnetic insulators of 3d metals, HSE06 missed the measured gap, mostly an edge of absorption, by 0.7 eV on average, and was usually too wide."}, "notes": ["Whether the gap is direct is judged in the zone of the magnetic cell, which is twice as large as the crystal's primitive cell and folds its bands.", "HSE06 can hold up moments and open a false gap in a compound that is really a metal, as many with one d electron or a mixed valence are.", "The remaining notes are on the crystal's structure and ground state.", "r²SCAN binds monovalent Cu in oxides too weakly against divalent Cu and the metal, by about 0.1 eV for each Cu atom in our test against measurement. So it makes Cu₂O unstable against CuO and Cu, though the real one is stable.", "r²SCAN+U can choose the wrong magnetic order, or give one to a crystal that really has none."], "structure": {"cell": {"a": 12.943, "b": 2.805, "c": 5.722, "beta": 102.94}, "sites": [["Li", "2a", 0, 0, 0], ["Li", "4i", 0.3389, 0, 0.6748], ["Cu", "2c", 0, 0, 0.5], ["Ni", "4i", 0.3359, 0, 0.1643], ["O", "4i", 0.1606, 0, 0.6081], ["O", "4i", 0.1687, 0, 0.0612], ["O", "4i", 0.5013, 0, 0.2625]], "relaxed_in": "r²SCAN+U (U = 2.4 eV on Ni)", "starting_structure": "a calculated one from the Materials Project"}, "values": {"band_gap_eV": 2.08, "gap_type": "indirect", "least_direct_gap_eV": 2.35, "sizes_of_the_largest_moments_within_atomic_spheres_μB": {"Cu": 1.08, "Ni": 0.86, "O": 0.39}}, "ground_state": {"method": "r²SCAN+U", "program": "dft", "energy_above_hull_meV_per_atom": 25, "band_gap_eV": 0.23, "magnetic_order": "antiferromagnetic"}, "run_times": {"this_property": ["HSE06 single point with band energies, 2 runs (24 atoms, 40 k-points, spin-polarised): 57 s (bands at 8 k-points) and 90 s (bands at 7 k-points) on 16 vCPUs (Intel Xeon)."]}}